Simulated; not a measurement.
{"material": "amorphous SiO₂/largely crystalline HfO₂ with an oxide layer of 75% Mo and 25% P", "family": "dipole layers between amorphous silica and largely crystalline hafnia", "design": {"dopant": "Mo", "codopant": "P", "share": 25}, "added_cations_1e14_per_cm2": {"Mo": 5.44, "P": 1.81}, "method": "Learned potentials made this structure. NEP89 quenched the two films, and PET-MAD relaxed them, and then, with every mass set to 25 u, melted the middle of the stack at 5000 K, held it at 3200 K for 4.5 ps, cooled it to 1400 K in 9 ps and then to 100 K, and relaxed it. r²SCAN at 500 eV (PAW, Γ point, dipole correction) then relaxed it for up to 12 steps, towards 0.12 eV/Å. Atoms tagged 0 stayed where the potentials put them, and those tagged 2 moved as one body. The undoped stacks' and crystalline oxides' values were calculated beforehand in the DFT code, with the same PAW files. A threshold shift is the vacuum step of a blank, which is the same stack with a layer of HfO₂, less this stack's. In trials with P alone, no chain of bonds joined the silica to the hafnia in 3 of 16 cells. The shift of such a cell is that of two separate faces with the oxide between them, and not of a bonded gate stack.", "check_against_measurements": "This method missed its check: for six elements, differences between mean shifts were 0.32 V off, where 0.25 was allowed and predicting no change gives 0.44. That supports a large change's direction, and not its size. The other quantities are unchecked. No measured shift was compared for Mo. No measured shift was compared for P.", "limits": "There is no silicon channel, gate metal or fixed charge, and the layer was put at the interface by hand. The potentials have no explicit long-range electrostatics. PET-MAD's energies favour large dipoles more than r²SCAN's do, so it probably exaggerates differences between layers. The slab's free faces can set its gap. The melt's height is fixed by an assumed volume for each oxide, which the added thickness mostly repeats.", "note": "This is one small glass. Its step scatters from glass to glass by 0.6 to 1.2 V, depending on the layer, so only the mean of many is a prediction. A state's shares are as the DFT code divides it among the atoms, and another division would give other shares.", "zero_of_the_shifts": "The blank only adds HfO₂ to HfO₂, which should shift nothing, yet its vacuum step lies 0.26 ± 0.05 V from that of the stack with no layer, for an unknown cause. So the zero of these shifts is unsure by about that much, and those from the blank were mostly more negative than the measured ones. This layer's mean shift is negative from the blank and positive from the stack with no layer, so the calculation doesn't show which way it moves a threshold.", "r2SCAN": {"vacuum_step_hafnia_less_silica_eV": -1.208, "slab_gap_eV": 2.475, "highest_filled_state_shares": {"O": 0.94, "Si": 0.0, "Hf": 0.06, "Mo": 0.0, "P": 0.0}, "lowest_empty_state_shares": {"O": 0.4, "Si": 0.01, "Hf": 0.02, "Mo": 0.57, "P": 0.0}, "threshold_shift_V": -0.495, "largest_force_left_eV_per_angstrom": 0.064, "dopants": {"Mo": {"effective_coordination_number": 3.99, "oxygen_bond_angstrom": 1.792, "share_of_its_oxygens_on_Si": 0.12, "share_of_its_oxygens_on_Hf": 0.58}, "P": {"effective_coordination_number": 3.97, "oxygen_bond_angstrom": 1.537, "share_of_its_oxygens_on_Si": 0.12, "share_of_its_oxygens_on_Hf": 0.5}}, "Si_O_Si_bridges": 45, "oxygens_on_one_Si": 6, "O_O_bonds": 0}, "structure_from_the_learned_potentials": {"cell_angstrom": [10.5, 10.5, 31.0], "elements": "O O O O O Si Si Si Si O Si Si O O O O O O O O Si Si O O Si Si O O O O Si O O Si Si O O Si O O Si Si Si Si O Si O O O O O O Si Si O O O Si O O O O O Si O O O O O Si O O Hf O Hf Hf Hf Hf O O O O O O O O O O O Hf O O O O O O O O O O O O O O Hf Hf Hf O O O O O Hf Hf Hf O O O O O Hf Hf Hf Hf Hf Hf O Hf O Hf Hf O O O O O Hf Hf O O Hf O O O O O Mo O O O Mo O O Mo O P O O O O O O P O Mo O O O Mo O O Mo O O O", "tags": "0110100111100100111001010110001111000011111110111000011100000000001110012211112111212112212221211212122112122121212112121221222211221111212221121111111111111111111111111111111", "positions_angstrom": [[1.5, 6.109, 8.785], [0.482, 1.785, 12.09], [10.232, 9.832, 11.985], [9.453, 1.032, 5.458], [8.732, 4.494, 14.482], [4.208, 8.184, 6.463], [9.647, 2.476, 6.253], [10.112, 6.123, 11.853], [0.828, 8.742, 11.547], [2.317, 9.101, 12.039], [6.943, 4.391, 9.666], [3.072, 6.487, 8.651], [7.533, 4.379, 8.154], [9.703, 10.373, 16.907], [8.498, 3.562, 5.839], [2.8, 2.696, 7.777], [2.216, 1.504, 10.079], [5.194, 5.908, 12.252], [4.613, 9.971, 11.342], [9.347, 2.106, 7.816], [7.524, 4.675, 6.568], [1.761, 4.372, 13.09], [7.769, 8.031, 7.896], [5.342, 4.125, 10.074], [6.704, 9.218, 7.926], [0.229, 7.045, 9.15], [6.765, 5.971, 10.158], [3.265, 4.152, 5.692], [8.193, 6.123, 6.183], [9.105, 8.671, 5.656], [2.018, 1.912, 11.637], [2.447, 3.42, 11.971], [8.994, 0.83, 9.951], [7.904, 1.708, 10.81], [9.963, 10.041, 5.969], [0.976, 9.902, 5.45], [5.645, 8.907, 6.741], [2.952, 1.328, 8.641], [6.433, 1.124, 10.56], [2.954, 1.039, 12.619], [4.394, 5.77, 13.646], [3.532, 10.047, 12.517], [9.874, 0.759, 12.686], [5.191, 5.695, 10.652], [9.839, 6.193, 10.246], [2.338, 2.895, 6.22], [8.414, 1.391, 12.295], [3.882, 6.499, 10.088], [9.702, 6.826, 14.979], [3.351, 7.867, 7.816], [0.69, 3.065, 6.088], [9.98, 10.101, 7.591], [4.397, 5.188, 6.331], [5.36, 0.041, 10.05], [5.966, 9.21, 9.363], [4.424, 6.96, 14.68], [5.934, 4.643, 6.128], [2.359, 10.478, 6.065], [3.961, 5.355, 7.899], [3.424, 9.337, 5.643], [2.252, 0.192, 7.697], [2.692, 1.472, 5.47], [4.458, 0.77, 8.905], [8.807, 7.499, 6.789], [10.143, 7.243, 7.653], [4.354, 6.725, 5.716], [0.7, 8.409, 9.932], [5.162, 4.478, 14.435], [7.86, 3.303, 10.474], [9.003, 0.622, 8.373], [7.481, 0.161, 7.943], [0.356, 4.818, 12.413], [3.939, 4.987, 25.122], [5.089, 3.236, 25.546], [9.781, 8.366, 21.7], [8.523, 1.032, 15.75], [1.87, 6.754, 20.116], [3.486, 10.141, 18.668], [10.339, 3.246, 25.55], [8.243, 10.115, 21.289], [3.469, 6.542, 21.318], [5.483, 10.238, 18.788], [2.647, 3.244, 25.497], [7.609, 1.668, 17.439], [5.41, 4.988, 23.732], [3.51, 1.391, 19.836], [3.573, 3.369, 21.387], [5.408, 8.489, 23.73], [10.336, 10.245, 25.545], [9.705, 1.299, 21.617], [7.894, 10.244, 25.496], [7.936, 8.493, 23.538], [5.41, 1.491, 23.727], [8.402, 4.046, 19.418], [2.644, 10.241, 25.493], [0.356, 10.194, 22.061], [1.955, 6.913, 17.985], [2.688, 1.496, 23.538], [5.626, 5.198, 19.783], [2.686, 8.495, 23.533], [1.782, 1.362, 15.788], [5.086, 10.24, 25.543], [5.084, 6.738, 25.545], [0.142, 8.493, 19.83], [3.627, 7.34, 16.469], [1.274, 10.246, 24.02], [4.915, 1.71, 21.377], [7.937, 4.992, 23.541], [10.335, 6.742, 25.546], [8.105, 9.413, 18.72], [7.892, 6.746, 25.496], [6.036, 3.329, 21.951], [6.528, 3.24, 24.021], [6.979, 2.936, 18.688], [1.278, 3.246, 24.022], [5.301, 10.254, 21.829], [5.859, 6.714, 22.066], [7.939, 1.495, 23.539], [6.578, 1.515, 20.15], [7.896, 3.243, 25.497], [4.802, 4.998, 21.679], [3.937, 8.489, 25.119], [9.187, 8.493, 25.124], [9.413, 4.799, 20.906], [6.524, 6.74, 24.021], [9.19, 4.992, 25.125], [2.643, 6.745, 25.489], [3.942, 1.49, 25.121], [0.948, 7.13, 21.875], [2.177, 3.079, 19.902], [6.525, 10.241, 24.02], [0.159, 8.495, 23.734], [9.245, 3.197, 21.993], [0.911, 2.223, 21.035], [5.558, 8.48, 16.404], [6.962, 4.332, 16.827], [9.191, 1.495, 25.125], [4.628, 8.266, 21.618], [0.16, 1.498, 23.734], [2.688, 4.99, 23.536], [1.273, 6.744, 24.017], [8.855, 6.662, 21.311], [9.731, 0.753, 19.544], [0.158, 4.994, 23.732], [4.248, 9.71, 13.94], [7.195, 2.562, 14.838], [5.319, 9.945, 15.475], [4.962, 3.454, 18.24], [6.994, 10.347, 15.006], [6.218, 8.334, 20.321], [6.868, 4.246, 15.124], [1.438, 10.444, 18.431], [2.849, 5.52, 13.282], [1.103, 2.839, 16.184], [0.148, 5.092, 16.914], [8.653, 6.047, 14.254], [3.306, 8.7, 20.025], [10.058, 7.963, 17.48], [1.744, 3.041, 17.873], [4.658, 5.904, 17.519], [1.49, 3.793, 14.594], [3.241, 9.183, 16.948], [4.612, 4.892, 18.651], [8.711, 6.269, 12.705], [10.274, 9.903, 18.531], [9.872, 2.57, 16.235], [0.844, 4.95, 20.222], [4.778, 0.758, 16.423], [0.546, 6.749, 16.67], [3.202, 4.94, 19.282], [7.186, 6.24, 14.689], [6.921, 9.893, 19.869], [1.851, 7.054, 15.46], [0.521, 7.358, 12.295], [9.808, 0.652, 14.263]]}, "structure_after_r2SCAN": {"cell_angstrom": [10.5, 10.5, 31.0], "elements": "O O O O O Si Si Si Si O Si Si O O O O O O O O Si Si O O Si Si O O O O Si O O Si Si O O Si O O Si Si Si Si O Si O O O O O O Si Si O O O Si O O O O O Si O O O O O Si O O Hf O Hf Hf Hf Hf O O O O O O O O O O O Hf O O O O O O O O O O O O O O Hf Hf Hf O O O O O Hf Hf Hf O O O O O Hf Hf Hf Hf Hf Hf O Hf O Hf Hf O O O O O Hf Hf O O Hf O O O O O Mo O O O Mo O O Mo O P O O O O O O P O Mo O O O Mo O O Mo O O O", "tags": "0110100111100100111001010110001111000011111110111000011100000000001110012211112111212112212221211212122112122121212112121221222211221111212221121111111111111111111111111111111", "positions_angstrom": [[1.5, 6.109, 8.785], [0.497, 1.549, 12.178], [9.956, 9.721, 11.901], [9.453, 1.032, 5.458], [8.476, 4.353, 14.344], [4.208, 8.184, 6.463], [9.647, 2.476, 6.253], [9.975, 6.083, 11.809], [0.645, 8.717, 11.517], [2.086, 9.217, 12.004], [6.891, 4.382, 9.647], [3.072, 6.487, 8.651], [7.533, 4.379, 8.154], [9.118, 10.052, 16.808], [8.498, 3.562, 5.839], [2.8, 2.696, 7.777], [2.154, 1.459, 10.048], [5.092, 5.842, 12.254], [4.487, 9.842, 11.268], [9.347, 2.106, 7.816], [7.524, 4.675, 6.568], [1.601, 4.316, 13.025], [7.769, 8.031, 7.896], [5.286, 4.113, 10.037], [6.704, 9.218, 7.926], [0.203, 7.006, 9.141], [6.715, 5.952, 10.168], [3.265, 4.152, 5.692], [8.193, 6.123, 6.183], [9.105, 8.671, 5.656], [1.971, 1.842, 11.614], [2.262, 3.392, 11.875], [8.956, 0.845, 9.948], [7.845, 1.691, 10.81], [9.963, 10.041, 5.969], [0.976, 9.902, 5.45], [5.645, 8.907, 6.741], [2.952, 1.328, 8.641], [6.388, 1.039, 10.627], [3.054, 1.078, 12.533], [4.216, 5.694, 13.605], [3.411, 10.015, 12.445], [9.756, 0.634, 12.682], [5.141, 5.667, 10.653], [9.781, 6.138, 10.191], [2.338, 2.895, 6.22], [8.392, 1.444, 12.291], [3.864, 6.51, 10.088], [9.461, 6.664, 14.862], [3.351, 7.867, 7.816], [0.69, 3.065, 6.088], [9.98, 10.101, 7.591], [4.397, 5.188, 6.331], [5.313, -0.013, 10.057], [5.958, 9.186, 9.353], [4.208, 6.86, 14.668], [5.934, 4.643, 6.128], [2.359, 10.478, 6.065], [3.961, 5.355, 7.899], [3.424, 9.337, 5.643], [2.252, 0.192, 7.697], [2.692, 1.472, 5.47], [4.458, 0.77, 8.905], [8.807, 7.499, 6.789], [10.143, 7.243, 7.653], [4.354, 6.725, 5.716], [0.612, 8.382, 9.91], [4.905, 4.369, 14.378], [7.773, 3.278, 10.456], [9.003, 0.622, 8.373], [7.481, 0.161, 7.943], [0.181, 4.772, 12.396], [3.364, 4.731, 25.054], [4.514, 2.98, 25.479], [9.215, 8.089, 21.633], [8.196, 0.875, 15.607], [1.314, 6.557, 20.035], [2.912, 9.919, 18.644], [9.764, 2.99, 25.483], [7.672, 9.834, 21.214], [2.902, 6.287, 21.229], [4.924, 9.982, 18.744], [2.072, 2.988, 25.43], [7.269, 1.496, 17.306], [4.835, 4.731, 23.665], [3.009, 1.195, 19.696], [2.996, 3.119, 21.294], [4.834, 8.233, 23.663], [9.761, 9.989, 25.478], [9.197, 1.026, 21.481], [7.319, 9.987, 25.429], [7.361, 8.237, 23.471], [4.836, 1.234, 23.66], [7.9, 3.743, 19.428], [2.07, 9.985, 25.426], [-0.191, 9.937, 21.977], [1.572, 6.8, 17.916], [2.114, 1.24, 23.471], [5.09, 4.941, 19.752], [2.112, 8.238, 23.466], [1.479, 1.156, 15.54], [4.512, 9.984, 25.476], [4.509, 6.482, 25.478], [-0.407, 8.168, 19.765], [3.328, 7.244, 16.414], [0.7, 9.99, 23.953], [4.396, 1.468, 21.242], [7.363, 4.736, 23.474], [9.76, 6.486, 25.479], [7.538, 9.021, 18.647], [7.318, 6.49, 25.429], [5.474, 3.075, 21.884], [5.953, 2.984, 23.954], [6.514, 2.691, 18.556], [0.703, 2.99, 23.955], [4.712, 10.019, 21.753], [5.271, 6.461, 22.015], [7.364, 1.239, 23.472], [6.06, 1.275, 20.025], [7.322, 2.987, 25.43], [4.227, 4.741, 21.619], [3.362, 8.233, 25.052], [8.613, 8.236, 25.057], [8.917, 4.537, 20.887], [5.949, 6.483, 23.954], [8.616, 4.736, 25.058], [2.068, 6.488, 25.422], [3.368, 1.233, 25.054], [0.39, 6.857, 21.819], [1.655, 2.87, 19.758], [5.951, 9.985, 23.953], [-0.416, 8.238, 23.667], [8.892, 2.943, 21.998], [0.337, 1.877, 20.703], [5.254, 8.394, 16.426], [6.666, 4.154, 16.747], [8.616, 1.239, 25.058], [4.052, 8.018, 21.563], [-0.414, 1.242, 23.667], [2.113, 4.733, 23.469], [0.698, 6.487, 23.95], [8.302, 6.39, 21.28], [9.128, 0.388, 19.432], [-0.416, 4.738, 23.665], [4.013, 9.548, 13.865], [6.911, 2.418, 14.706], [5.077, 9.8, 15.395], [4.533, 3.292, 18.063], [6.736, 10.154, 14.83], [5.629, 8.066, 20.26], [6.615, 4.101, 15.038], [0.87, 10.077, 18.318], [2.682, 5.478, 13.175], [0.831, 2.629, 15.999], [-0.089, 4.884, 16.755], [8.408, 5.899, 14.124], [2.726, 8.476, 19.991], [9.63, 7.66, 17.392], [1.409, 2.751, 17.705], [4.253, 5.769, 17.492], [1.352, 3.688, 14.509], [2.908, 9.095, 16.859], [4.138, 4.691, 18.559], [8.523, 6.179, 12.586], [9.696, 9.554, 18.416], [9.594, 2.388, 16.048], [0.33, 4.706, 20.124], [4.596, 0.679, 16.252], [0.235, 6.559, 16.552], [2.701, 4.707, 19.117], [6.951, 6.106, 14.566], [6.375, 9.597, 19.781], [1.584, 6.914, 15.397], [0.379, 7.32, 12.266], [9.591, 0.414, 14.238]]}, "run_times": ["melt and quench of 2 cells with the learned potential PET-MAD, 64 runs (175 atoms): 2,249 to 5,786 s each on 4 vCPUs (AMD EPYC, Intel Xeon).", "r²SCAN relaxation, 127 runs (175 atoms): 171 to 1,363 s each on 16 vCPUs (AMD EPYC, Intel Xeon).", "HSE06 single point, 3 runs (175 atoms): 626 to 751 s each on 16 vCPUs (AMD EPYC).", "r²SCAN relaxation (175 atoms): 1,046 s on 16 vCPUs (Intel Xeon)."]}